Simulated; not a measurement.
{"material": "ScZn on ZnTe(001)", "family": "metallic compounds on III–V and II–VI semiconductors", "design": {"semiconductor": "ZnTe", "face": "(001)", "contact": "ScZn"}, "name": "ScZn on ZnTe(001)", "semiconductor": "ZnTe", "semiconductor_face": "(001)", "contact": "ScZn", "contact_structure": "relaxed from COD 1527719", "contact_space_group": "Pm-3m", "spin": "none, so any magnetic order is left out", "terminating_element": null, "segregated_element": null, "method": "Periodic cells of alternating semiconductor and contact, each with two interfaces and its own orientation of the contact, which takes the strain. The learned potential PET-MAD chose each cell's endings and arrangement. Our DFT code then relaxed all but the semiconductor's middle in r²SCAN (PAW, 480 eV). A barrier joins r²SCAN's Fermi level to the bulk's HSE06 band edges through the electrostatic potential in that middle, with spin–orbit coupling in the valence edge. It and the interface energy are means of the cell's two interfaces. The interface energy is against the bulk semiconductor and the strained contact, whose strain energy is the learned potential's, at the chemical potentials given, which are in the middle of any range that is left free, and against the pure element for any added atoms. That with no reservoir has each cell at the potentials that favour it least, of those that the two crystals allow. A relaxation has settled once its forces are under 0.12 eV/Å and the next step promises under 0.03 eV, or once they are under 0.35 eV/Å and two steps have gained under 0.03 eV.", "check_against_measurements": {"summary": "This method failed its comparison with measurements on such contacts. Against 47 published barriers of cleanly laid contacts on III–V crystals, nearly all pure metals and two on an antimony-covered face, it was 0.30 eV off (root mean square), and 0.19 eV too low on average. The difference between two contacts on one crystal was 0.22 eV off, which is worse than the 0.17 eV of predicting none, though the difference between two semiconductors under one metal did beat that. These compounds, the ordered alloys and interface energies are unchecked. So these values are this method's, and aren't known to be a real contact's.", "properties": {}}, "notes": ["every interface is clean and at 0 K; the search lets the outer 3 to 4 Å of each crystal mix, which for a reactive metal can take up most or all of the contact, as that may be only 11 Å thick", "the search is short and can miss the lowest arrangement, and the barriers have no image lowering or band bending", "the k-mesh is shifted to leave out the zone's centre, so states at a band's very edge aren't sampled; a negative barrier means that the Fermi level lies in the band, and its size is rough", "VASP supplied the band edges' small steps from the k-mesh to the true extrema, and the spin–orbit shift", "the comparison with measurements above has no II–VI crystal; in a separate one, electron barriers on ZnS, ZnTe and CdTe were nearly 0.4 eV too low"], "caution": "Some of these results are doubtful; see the notes after them.", "electron_barrier_eV": 0.98, "hole_barrier_eV": 0.98, "hse06_band_gap_eV": 1.96, "interface_energy_J_per_m2": -0.11, "interface_energy_with_no_reservoir_J_per_m2": 0.43, "values_are": "means over the cells", "cells_without_a_result": 0, "barrier_standard_error_eV": 0.08, "barrier_standard_error_is": "from the difference between a cell's two interfaces", "chemical_potentials_against_the_elements_eV": {"Zn": -0.43, "Te": -0.71, "Sc": -0.43}, "cells": [{"contact_face": "(100)", "contact_strains_percent": [-3.2, -3.2], "area_angstrom2": 93.5, "formula": "Sc47Te42Zn71", "electron_barrier_eV": 0.88, "hole_barrier_eV": 1.08, "interface_energy_J_per_m2": -0.26, "rough_electron_barriers_at_the_semiconductors_upper_and_lower_faces_from_the_field_in_its_middle_eV": [1.11, 0.65], "depth_of_the_deepest_atom_whose_bonding_differs_from_the_bulks_angstrom": 4.5, "k_mesh": [4, 4, 1], "largest_force_eV_per_angstrom": 0.03, "relaxation_settled": true, "thickest_mixed_layer_angstrom": 3.1, "contact_atoms": 83, "contact_atoms_over_3.6_angstrom_from_the_semiconductors": 56, "structure_from_the_learned_potential": {"lattice_angstrom": [[4.324, 8.647, 0.0], [-8.647, 4.324, 0.0], [2.3, 3.209, 40.64]], "species": ["Zn", "Zn", "Zn", "Zn", "Zn", "Zn", "Zn", "Zn", "Zn", "Sc", "Sc", "Sc", "Sc", "Sc", "Sc", "Sc", "Sc", "Sc", "Te", "Te", "Te", "Te", "Te", "Te", "Sc", "Zn", "Zn", "Zn", "Zn", "Zn", "Te", "Te", "Te", "Te", "Te", "Zn", "Zn", "Zn", "Zn", "Zn", "Te", "Te", "Te", "Te", "Te", "Zn", "Zn", "Zn", "Zn", "Zn", "Te", "Te", "Te", "Te", "Te", "Zn", "Zn", "Zn", "Zn", "Zn", "Te", "Te", "Te", "Te", "Te", "Zn", "Zn", "Zn", "Zn", "Zn", "Te", "Te", "Te", "Te", "Te", "Zn", "Zn", "Zn", "Zn", "Zn", "Te", "Te", "Te", "Te", "Te", "Zn", "Zn", "Zn", "Zn", "Sc", "Sc", "Te", "Te", "Te", "Te", "Te", "Te", "Sc", "Sc", "Sc", "Sc", "Sc", "Sc", "Sc", "Sc", "Zn", "Zn", "Zn", "Zn", "Zn", "Zn", "Zn", "Zn", "Zn", "Zn", "Sc", "Sc", "Sc", "Sc", "Sc", "Sc", "Sc", "Sc", "Sc", "Zn", "Zn", "Zn", "Zn", "Zn", "Zn", "Zn", "Zn", "Zn", "Sc", "Sc", "Sc", "Sc", "Sc", "Sc", "Sc", "Sc", "Sc", "Zn", "Zn", "Zn", "Zn", "Zn", "Zn", "Zn", "Zn", "Zn", "Sc", "Sc", "Sc", "Sc", "Sc", "Sc", "Sc", "Sc", "Sc"], "cartesian_positions_angstrom": [[0.059, 0.761, -14.455], [-0.085, 7.904, -14.458], [-2.832, 9.359, -14.418], [-5.834, 3.624, -14.417], [-1.398, 5.098, -14.386], [-4.334, 6.494, -14.382], [1.374, 3.571, -14.382], [-2.939, 2.199, -14.358], [2.898, 6.456, -14.358], [2.144, 8.65, -12.909], [-3.654, 4.371, -12.764], [-5.022, 8.616, -12.766], [-3.608, 11.519, -12.609], [-0.838, 2.955, -12.619], [-0.746, 10.12, -12.592], [0.801, 5.694, -12.596], [-2.065, 7.152, -12.533], [-6.605, 5.834, -12.528], [-0.374, 0.658, -10.814], [0.348, 8.004, -10.807], [-3.12, 9.2, -10.659], [-5.549, 3.795, -10.643], [-1.883, 4.826, -10.406], [1.89, 3.828, -10.382], [-4.326, 6.49, -10.104], [-0.006, 4.319, -8.532], [-3.959, 4.194, -8.479], [-4.68, 8.778, -8.472], [4.182, 8.753, -8.318], [0.16, 8.54, -8.307], [0.035, 10.749, -6.95], [-4.321, 6.487, -6.976], [-4.358, 10.872, -6.951], [-0.01, 2.253, -6.891], [0.009, 6.39, -6.891], [2.162, 6.486, -5.35], [-2.162, 2.162, -5.35], [-2.162, 6.486, -5.35], [-2.162, 10.809, -5.35], [-6.486, 6.486, -5.35], [2.162, 8.647, -3.822], [-2.162, 4.324, -3.822], [-2.162, 8.647, -3.822], [-6.486, 4.324, -3.822], [-6.486, 8.647, -3.822], [-4.324, 8.647, -2.293], [0.0, 0.0, -2.293], [0.0, 4.324, -2.293], [0.0, 8.647, -2.293], [-4.324, 4.324, -2.293], [-4.324, 10.809, -0.764], [0.0, 2.162, -0.764], [0.0, 6.486, -0.764], [0.0, 10.809, -0.764], [-4.324, 6.486, -0.764], [-2.162, 6.486, 0.764], [-2.162, 10.809, 0.764], [-6.486, 6.486, 0.764], [2.162, 6.486, 0.764], [-2.162, 2.162, 0.764], [-2.162, 8.647, 2.293], [-6.486, 4.324, 2.293], [-6.486, 8.647, 2.293], [2.162, 8.647, 2.293], [-2.162, 4.324, 2.293], [0.0, 4.324, 3.822], [0.0, 8.647, 3.822], [-4.324, 4.324, 3.822], [-4.324, 8.647, 3.822], [-8.647, 4.324, 3.822], [0.0, 6.486, 5.35], [0.0, 10.809, 5.35], [-4.324, 6.486, 5.35], [-4.324, 10.809, 5.35], [0.0, 2.162, 5.35], [-6.457, 6.517, 6.893], [2.176, 6.458, 6.884], [-2.163, 2.169, 6.832], [-2.181, 6.495, 6.913], [-2.189, 10.757, 6.878], [2.317, 8.648, 8.362], [-2.306, 4.303, 8.403], [-6.511, 4.309, 8.383], [-2.266, 8.656, 8.522], [-6.324, 8.658, 8.518], [0.136, 9.443, 9.424], [-0.068, 3.603, 9.528], [0.089, 1.187, 9.565], [-4.453, 3.199, 9.616], [-1.982, 9.759, 11.247], [-6.322, 8.192, 11.4], [-4.794, 10.748, 11.936], [-0.343, 4.953, 11.985], [-3.55, 7.162, 12.018], [0.591, 8.531, 12.12], [-4.849, 3.652, 12.268], [-7.813, 5.609, 12.268], [-2.656, 4.664, 13.912], [1.653, 6.082, 13.944], [2.963, 8.961, 13.923], [-2.874, 11.753, 14.019], [-5.494, 6.156, 14.055], [-1.457, 7.584, 14.051], [0.138, 3.218, 14.219], [0.135, 10.402, 14.247], [-4.209, 8.981, 14.488], [-2.02, 2.488, 15.711], [-6.338, 8.289, 15.737], [-2.069, 9.705, 15.761], [-0.562, 5.485, 15.794], [-4.975, 11.202, 15.832], [0.868, 8.136, 15.826], [-7.746, 5.299, 15.833], [-4.962, 3.993, 15.856], [-3.436, 6.742, 15.875], [-1.296, 7.556, 17.591], [1.569, 6.068, 17.595], [-4.192, 8.975, 17.466], [-2.73, 4.614, 17.462], [0.157, 3.224, 17.529], [-5.66, 6.116, 17.574], [0.111, 10.397, 17.536], [3.004, 9.01, 17.477], [-2.745, 11.848, 17.577], [-2.052, 9.699, 19.293], [0.886, 8.267, 19.281], [-4.919, 11.156, 19.273], [-3.47, 6.792, 19.257], [-0.621, 5.36, 19.279], [-6.337, 8.261, 19.3], [-4.882, 3.946, 19.259], [-2.029, 2.496, 19.268], [-7.823, 5.369, 19.273], [-1.306, 7.539, 21.017], [1.555, 6.093, 21.022], [-4.194, 8.975, 20.976], [-2.754, 4.654, 21.011], [0.136, 3.213, 21.007], [-5.644, 6.088, 21.02], [0.124, 10.42, 21.0], [3.017, 8.981, 21.012], [-2.741, 11.869, 21.017], [-2.045, 9.698, 22.727], [0.872, 8.269, 22.75], [-4.93, 11.132, 22.744], [-3.489, 6.819, 22.75], [-0.601, 5.379, 22.741], [-6.327, 8.27, 22.755], [-4.898, 3.942, 22.757], [-2.052, 2.488, 22.755], [-7.803, 5.372, 22.744], [-1.304, 7.542, 24.472], [1.547, 6.096, 24.505], [-4.16, 8.989, 24.486], [-2.741, 4.669, 24.5], [0.13, 3.217, 24.443], [-5.657, 6.083, 24.503], [0.087, 10.411, 24.475], [3.029, 8.981, 24.506], [-2.763, 11.859, 24.473]]}, "structure_relaxed_in_r2scan": {"lattice_angstrom": [[4.324, 8.647, 0.0], [-8.647, 4.324, 0.0], [2.297, 3.205, 40.468]], "species": ["Zn", "Zn", "Zn", "Zn", "Zn", "Zn", "Zn", "Zn", "Zn", "Sc", "Sc", "Sc", "Sc", "Sc", "Sc", "Sc", "Sc", "Sc", "Te", "Te", "Te", "Te", "Te", "Te", "Sc", "Zn", "Zn", "Zn", "Zn", "Zn", "Te", "Te", "Te", "Te", "Te", "Zn", "Zn", "Zn", "Zn", "Zn", "Te", "Te", "Te", "Te", "Te", "Zn", "Zn", "Zn", "Zn", "Zn", "Te", "Te", "Te", "Te", "Te", "Zn", "Zn", "Zn", "Zn", "Zn", "Te", "Te", "Te", "Te", "Te", "Zn", "Zn", "Zn", "Zn", "Zn", "Te", "Te", "Te", "Te", "Te", "Zn", "Zn", "Zn", "Zn", "Zn", "Te", "Te", "Te", "Te", "Te", "Zn", "Zn", "Zn", "Zn", "Sc", "Sc", "Te", "Te", "Te", "Te", "Te", "Te", "Sc", "Sc", "Sc", "Sc", "Sc", "Sc", "Sc", "Sc", "Zn", "Zn", "Zn", "Zn", "Zn", "Zn", "Zn", "Zn", "Zn", "Zn", "Sc", "Sc", "Sc", "Sc", "Sc", "Sc", "Sc", "Sc", "Sc", "Zn", "Zn", "Zn", "Zn", "Zn", "Zn", "Zn", "Zn", "Zn", "Sc", "Sc", "Sc", "Sc", "Sc", "Sc", "Sc", "Sc", "Sc", "Zn", "Zn", "Zn", "Zn", "Zn", "Zn", "Zn", "Zn", "Zn", "Sc", "Sc", "Sc", "Sc", "Sc", "Sc", "Sc", "Sc", "Sc"], "cartesian_positions_angstrom": [[0.065, 0.755, -14.442], [-0.079, 7.909, -14.446], [-2.826, 9.36, -14.348], [-5.839, 3.623, -14.341], [-1.389, 5.082, -14.328], [-4.339, 6.487, -14.299], [1.37, 3.563, -14.329], [-2.922, 2.206, -14.249], [2.905, 6.451, -14.251], [2.155, 8.652, -12.872], [-3.622, 4.371, -12.747], [-5.047, 8.609, -12.754], [-3.615, 11.498, -12.506], [-0.834, 2.978, -12.534], [-0.726, 10.135, -12.496], [0.821, 5.676, -12.533], [-2.086, 7.127, -12.508], [-6.575, 5.848, -12.496], [-0.346, 0.691, -10.835], [0.333, 7.966, -10.837], [-3.133, 9.182, -10.652], [-5.527, 3.8, -10.635], [-1.912, 4.806, -10.326], [1.916, 3.849, -10.317], [-4.322, 6.486, -10.083], [-0.002, 4.324, -8.395], [-4.014, 4.198, -8.374], [-4.631, 8.784, -8.376], [3.338, 8.736, -8.247], [0.979, 8.564, -8.245], [0.015, 10.736, -6.913], [-4.324, 6.492, -6.924], [-4.339, 10.89, -6.914], [0.002, 2.176, -6.896], [-0.003, 6.472, -6.896], [2.162, 6.486, -5.35], [-2.162, 2.162, -5.35], [-2.162, 6.486, -5.35], [-2.162, 10.809, -5.35], [-6.486, 6.486, -5.35], [2.162, 8.647, -3.822], [-2.162, 4.324, -3.822], [-2.162, 8.647, -3.822], [-6.486, 4.324, -3.822], [-6.486, 8.647, -3.822], [-4.324, 8.647, -2.293], [0.0, 0.0, -2.293], [0.0, 4.324, -2.293], [0.0, 8.647, -2.293], [-4.324, 4.324, -2.293], [-4.324, 10.809, -0.764], [0.0, 2.162, -0.764], [0.0, 6.486, -0.764], [0.0, 10.809, -0.764], [-4.324, 6.486, -0.764], [-2.162, 6.486, 0.764], [-2.162, 10.809, 0.764], [-6.486, 6.486, 0.764], [2.162, 6.486, 0.764], [-2.162, 2.162, 0.764], [-2.162, 8.647, 2.293], [-6.486, 4.324, 2.293], [-6.486, 8.647, 2.293], [2.162, 8.647, 2.293], [-2.162, 4.324, 2.293], [0.0, 4.324, 3.822], [0.0, 8.647, 3.822], [-4.324, 4.324, 3.822], [-4.324, 8.647, 3.822], [-8.647, 4.324, 3.822], [0.0, 6.486, 5.35], [0.0, 10.809, 5.35], [-4.324, 6.486, 5.35], [-4.324, 10.809, 5.35], [0.0, 2.162, 5.35], [-6.452, 6.517, 6.909], [2.171, 6.481, 6.896], [-2.162, 2.174, 6.852], [-2.177, 6.509, 6.922], [-2.191, 10.762, 6.902], [2.312, 8.662, 8.397], [-2.31, 4.316, 8.417], [-6.503, 4.317, 8.398], [-2.257, 8.656, 8.525], [-6.348, 8.677, 8.49], [0.11, 9.442, 9.446], [-0.063, 3.602, 9.51], [0.102, 1.207, 9.59], [-4.444, 3.209, 9.64], [-2.01, 9.704, 11.368], [-6.299, 8.205, 11.424], [-4.78, 10.7, 11.928], [-0.326, 4.92, 11.975], [-3.563, 7.144, 12.02], [0.596, 8.527, 12.137], [-4.861, 3.632, 12.323], [-7.83, 5.59, 12.354], [-2.632, 4.644, 13.897], [1.671, 6.055, 13.958], [2.932, 8.976, 13.939], [-2.902, 11.708, 14.062], [-5.494, 6.178, 14.094], [-1.467, 7.588, 14.071], [0.128, 3.248, 14.269], [0.127, 10.373, 14.298], [-4.212, 8.968, 14.453], [-2.027, 2.488, 15.702], [-6.336, 8.294, 15.74], [-2.08, 9.682, 15.787], [-0.562, 5.504, 15.8], [-4.994, 11.179, 15.826], [0.852, 8.103, 15.841], [-7.757, 5.303, 15.866], [-4.967, 3.98, 15.89], [-3.434, 6.759, 15.869], [-1.298, 7.557, 17.614], [1.554, 6.055, 17.613], [-4.202, 8.972, 17.443], [-2.725, 4.623, 17.427], [0.156, 3.225, 17.51], [-5.667, 6.118, 17.563], [0.1, 10.384, 17.518], [2.993, 9.0, 17.455], [-2.756, 11.836, 17.561], [-2.059, 9.702, 19.269], [0.894, 8.264, 19.276], [-4.926, 11.165, 19.271], [-3.476, 6.775, 19.25], [-0.635, 5.346, 19.28], [-6.346, 8.244, 19.285], [-4.888, 3.946, 19.204], [-2.03, 2.492, 19.226], [-7.833, 5.361, 19.22], [-1.308, 7.535, 20.979], [1.553, 6.088, 20.986], [-4.198, 8.968, 20.951], [-2.766, 4.641, 20.973], [0.134, 3.201, 20.97], [-5.651, 6.074, 20.986], [0.122, 10.421, 20.96], [3.02, 8.987, 20.981], [-2.741, 11.874, 20.981], [-2.042, 9.697, 22.675], [0.878, 8.275, 22.688], [-4.937, 11.12, 22.682], [-3.504, 6.803, 22.695], [-0.61, 5.366, 22.662], [-6.315, 8.262, 22.727], [-4.884, 3.936, 22.727], [-2.074, 2.48, 22.742], [-7.802, 5.366, 22.689], [-1.308, 7.543, 24.397], [1.534, 6.085, 24.436], [-4.144, 8.986, 24.423], [-2.725, 4.676, 24.461], [0.13, 3.211, 24.373], [-5.666, 6.076, 24.456], [0.07, 10.397, 24.427], [3.042, 8.977, 24.45], [-2.766, 11.844, 24.405]]}}, {"contact_face": "(100)", "contact_strains_percent": [2.6, 2.6], "area_angstrom2": 93.5, "formula": "Sc41Te45Zn69", "electron_barrier_eV": 1.18, "hole_barrier_eV": 0.77, "interface_energy_J_per_m2": -0.16, "k_mesh": [4, 4, 1], "largest_force_eV_per_angstrom": 0.075, "relaxation_settled": true, "thickest_mixed_layer_angstrom": 1.5, "contact_atoms": 73, "contact_atoms_over_3.6_angstrom_from_the_semiconductors": 47, "structure_from_the_learned_potential": {"lattice_angstrom": [[4.324, 8.647, 0.0], [-8.647, 4.324, 0.0], [-4.718, -1.128, 41.567]], "species": ["Sc", "Sc", "Sc", "Sc", "Sc", "Sc", "Sc", "Sc", "Zn", "Zn", "Zn", "Zn", "Zn", "Zn", "Zn", "Zn", "Sc", "Sc", "Sc", "Sc", "Sc", "Sc", "Sc", "Te", "Te", "Te", "Zn", "Te", "Zn", "Te", "Sc", "Sc", "Zn", "Zn", "Te", "Te", "Te", "Te", "Te", "Zn", "Zn", "Zn", "Zn", "Zn", "Te", "Te", "Te", "Te", "Te", "Zn", "Zn", "Zn", "Zn", "Zn", "Te", "Te", "Te", "Te", "Te", "Zn", "Zn", "Zn", "Zn", "Zn", "Te", "Te", "Te", "Te", "Te", "Zn", "Zn", "Zn", "Zn", "Zn", "Te", "Te", "Te", "Te", "Te", "Zn", "Zn", "Zn", "Zn", "Zn", "Te", "Te", "Te", "Te", "Te", "Zn", "Zn", "Zn", "Zn", "Zn", "Te", "Te", "Te", "Te", "Te", "Zn", "Zn", "Zn", "Te", "Te", "Te", "Te", "Te", "Sc", "Sc", "Sc", "Sc", "Sc", "Sc", "Sc", "Sc", "Zn", "Zn", "Zn", "Zn", "Zn", "Zn", "Zn", "Zn", "Sc", "Sc", "Sc", "Sc", "Sc", "Sc", "Sc", "Sc", "Zn", "Zn", "Zn", "Zn", "Zn", "Zn", "Zn", "Zn", "Sc", "Sc", "Sc", "Sc", "Sc", "Sc", "Sc", "Sc", "Zn", "Zn", "Zn", "Zn", "Zn", "Zn", "Zn", "Zn"], "cartesian_positions_angstrom": [[-2.422, 1.461, -18.043], [-6.68, 3.649, -18.039], [-1.355, 9.082, -18.115], [-4.583, 7.874, -18.079], [-3.526, 4.678, -18.092], [-0.398, 5.675, -18.068], [2.887, 6.745, -18.046], [0.89, 2.613, -17.987], [-0.218, 0.355, -16.608], [0.67, 7.871, -16.68], [-3.494, 10.142, -16.624], [-4.552, 2.567, -16.441], [-2.442, 6.934, -16.489], [-1.36, 3.474, -16.413], [-5.675, 5.759, -16.41], [2.963, 6.84, -15.34], [-5.051, 8.426, -14.961], [1.876, 9.402, -14.705], [0.321, 5.62, -14.905], [-3.273, 4.842, -14.901], [-1.44, 8.918, -14.841], [0.666, 2.437, -14.776], [-2.675, 12.136, -14.576], [-4.349, 2.542, -13.508], [-5.351, 6.093, -13.247], [-0.302, 0.638, -12.809], [-1.195, 4.226, -13.025], [-3.46, 9.688, -12.879], [1.497, 4.176, -12.749], [0.088, 7.537, -12.782], [-2.636, 6.818, -12.14], [2.738, 6.789, -12.082], [-3.232, 2.118, -10.691], [-1.347, 10.802, -10.579], [-2.151, 4.527, -10.218], [2.169, 4.567, -10.156], [-6.509, 4.51, -9.966], [2.197, 8.56, -9.767], [-2.133, 8.436, -9.746], [0.01, 4.376, -8.59], [-4.397, 4.377, -8.455], [-4.39, 8.663, -8.425], [-8.539, 4.351, -8.336], [0.056, 8.522, -8.238], [0.014, 10.824, -6.911], [-4.332, 6.506, -6.886], [-4.334, 10.801, -6.87], [0.007, 2.254, -6.93], [0.002, 6.362, -6.824], [2.162, 6.486, -5.35], [-2.162, 2.162, -5.35], [-2.162, 6.486, -5.35], [-2.162, 10.809, -5.35], [-6.486, 6.486, -5.35], [2.162, 8.647, -3.822], [-2.162, 4.324, -3.822], [-2.162, 8.647, -3.822], [-6.486, 4.324, -3.822], [-6.486, 8.647, -3.822], [-4.324, 8.647, -2.293], [0.0, 0.0, -2.293], [0.0, 4.324, -2.293], [0.0, 8.647, -2.293], [-4.324, 4.324, -2.293], [-4.324, 10.809, -0.764], [0.0, 2.162, -0.764], [0.0, 6.486, -0.764], [0.0, 10.809, -0.764], [-4.324, 6.486, -0.764], [-2.162, 6.486, 0.764], [-2.162, 10.809, 0.764], [-6.486, 6.486, 0.764], [2.162, 6.486, 0.764], [-2.162, 2.162, 0.764], [-2.162, 8.647, 2.293], [-6.486, 4.324, 2.293], [-6.486, 8.647, 2.293], [2.162, 8.647, 2.293], [-2.162, 4.324, 2.293], [0.0, 4.324, 3.822], [0.0, 8.647, 3.822], [-4.324, 4.324, 3.822], [-4.324, 8.647, 3.822], [-8.647, 4.324, 3.822], [0.0, 6.486, 5.35], [0.0, 10.809, 5.35], [-4.324, 6.486, 5.35], [-4.324, 10.809, 5.35], [0.0, 2.162, 5.35], [-6.5, 6.525, 6.917], [2.175, 6.45, 6.95], [-2.145, 2.116, 6.912], [-2.156, 6.405, 6.83], [-2.177, 10.936, 6.825], [-2.272, 8.681, 8.303], [1.972, 4.296, 8.514], [-1.86, 4.336, 8.458], [-6.738, 4.328, 8.492], [2.363, 8.631, 8.5], [-4.297, 4.372, 8.585], [0.029, 8.439, 9.374], [-4.456, 8.556, 9.757], [-3.921, 6.828, 11.894], [-0.354, 7.959, 11.972], [-5.01, 10.35, 11.908], [-2.792, 3.301, 12.084], [-7.423, 5.668, 12.058], [-1.707, 5.739, 13.576], [-5.028, 4.631, 13.59], [-6.091, 7.924, 13.608], [-2.812, 8.994, 13.621], [-0.691, 2.462, 13.822], [1.565, 6.801, 13.794], [0.428, 9.992, 13.849], [-3.921, 12.206, 13.803], [0.408, 4.656, 15.204], [-1.737, 11.137, 15.214], [2.591, 8.953, 15.353], [-3.903, 6.778, 15.424], [-0.684, 7.847, 15.469], [-7.123, 5.742, 15.474], [-2.856, 3.606, 15.46], [-4.965, 10.02, 15.482], [-5.013, 4.608, 16.949], [-1.731, 5.693, 16.945], [-2.804, 8.979, 16.937], [-6.086, 7.901, 16.933], [-0.672, 2.484, 16.995], [1.502, 6.802, 16.992], [0.425, 10.054, 17.009], [-3.898, 12.206, 16.995], [-0.675, 7.871, 18.56], [0.411, 4.644, 18.613], [-4.967, 10.038, 18.591], [-3.911, 6.793, 18.529], [-2.838, 3.573, 18.635], [2.587, 8.965, 18.63], [-7.145, 5.737, 18.588], [-1.748, 11.107, 18.639], [-1.744, 5.757, 20.241], [-0.67, 2.501, 20.253], [-6.069, 7.882, 20.214], [-4.988, 4.649, 20.234], [0.396, 10.0, 20.26], [1.494, 6.79, 20.247], [-3.891, 12.22, 20.249], [-2.832, 8.913, 20.243], [-0.646, 7.866, 21.985], [0.394, 4.683, 21.915], [-4.968, 10.05, 21.825], [-3.932, 6.772, 21.935], [-2.852, 3.559, 21.82], [2.559, 8.968, 21.845], [-7.142, 5.752, 21.864], [-1.738, 11.072, 21.852]]}, "structure_relaxed_in_r2scan": {"lattice_angstrom": [[4.324, 8.647, 0.0], [-8.647, 4.324, 0.0], [-4.712, -1.142, 41.476]], "species": ["Sc", "Sc", "Sc", "Sc", "Sc", "Sc", "Sc", "Sc", "Zn", "Zn", "Zn", "Zn", "Zn", "Zn", "Zn", "Zn", "Sc", "Sc", "Sc", "Sc", "Sc", "Sc", "Sc", "Te", "Te", "Te", "Zn", "Te", "Zn", "Te", "Sc", "Sc", "Zn", "Zn", "Te", "Te", "Te", "Te", "Te", "Zn", "Zn", "Zn", "Zn", "Zn", "Te", "Te", "Te", "Te", "Te", "Zn", "Zn", "Zn", "Zn", "Zn", "Te", "Te", "Te", "Te", "Te", "Zn", "Zn", "Zn", "Zn", "Zn", "Te", "Te", "Te", "Te", "Te", "Zn", "Zn", "Zn", "Zn", "Zn", "Te", "Te", "Te", "Te", "Te", "Zn", "Zn", "Zn", "Zn", "Zn", "Te", "Te", "Te", "Te", "Te", "Zn", "Zn", "Zn", "Zn", "Zn", "Te", "Te", "Te", "Te", "Te", "Zn", "Zn", "Zn", "Te", "Te", "Te", "Te", "Te", "Sc", "Sc", "Sc", "Sc", "Sc", "Sc", "Sc", "Sc", "Zn", "Zn", "Zn", "Zn", "Zn", "Zn", "Zn", "Zn", "Sc", "Sc", "Sc", "Sc", "Sc", "Sc", "Sc", "Sc", "Zn", "Zn", "Zn", "Zn", "Zn", "Zn", "Zn", "Zn", "Sc", "Sc", "Sc", "Sc", "Sc", "Sc", "Sc", "Sc", "Zn", "Zn", "Zn", "Zn", "Zn", "Zn", "Zn", "Zn"], "cartesian_positions_angstrom": [[-2.425, 1.477, -18.039], [-6.661, 3.666, -18.018], [-1.359, 9.138, -18.099], [-4.578, 7.904, -18.07], [-3.538, 4.681, -18.083], [-0.415, 5.678, -18.046], [2.874, 6.754, -17.993], [0.914, 2.651, -17.967], [-0.224, 0.382, -16.636], [0.645, 7.889, -16.692], [-3.504, 10.158, -16.622], [-4.526, 2.579, -16.412], [-2.444, 6.941, -16.493], [-1.372, 3.472, -16.409], [-5.664, 5.804, -16.423], [2.989, 6.858, -15.274], [-5.066, 8.4, -14.998], [1.835, 9.426, -14.723], [0.271, 5.64, -14.903], [-3.254, 4.847, -14.903], [-1.452, 8.907, -14.843], [0.67, 2.447, -14.767], [-2.608, 12.132, -14.574], [-4.354, 2.55, -13.51], [-5.364, 6.088, -13.272], [-0.306, 0.569, -12.899], [-1.207, 4.255, -13.004], [-3.498, 9.671, -12.931], [1.467, 4.187, -12.745], [0.125, 7.559, -12.795], [-2.618, 6.816, -12.213], [2.74, 6.793, -12.058], [-3.237, 2.118, -10.639], [-1.33, 10.79, -10.494], [-2.147, 4.524, -10.222], [2.172, 4.535, -10.171], [-6.525, 4.501, -9.968], [2.218, 8.567, -9.747], [-2.139, 8.416, -9.751], [0.019, 4.37, -8.601], [-4.408, 4.388, -8.457], [-4.387, 8.658, -8.43], [-8.526, 4.346, -8.316], [0.057, 8.508, -8.244], [0.016, 10.823, -6.915], [-4.334, 6.503, -6.877], [-4.33, 10.794, -6.864], [0.006, 2.25, -6.92], [0.001, 6.357, -6.819], [2.162, 6.486, -5.35], [-2.162, 2.162, -5.35], [-2.162, 6.486, -5.35], [-2.162, 10.809, -5.35], [-6.486, 6.486, -5.35], [2.162, 8.647, -3.822], [-2.162, 4.324, -3.822], [-2.162, 8.647, -3.822], [-6.486, 4.324, -3.822], [-6.486, 8.647, -3.822], [-4.324, 8.647, -2.293], [0.0, 0.0, -2.293], [0.0, 4.324, -2.293], [0.0, 8.647, -2.293], [-4.324, 4.324, -2.293], [-4.324, 10.809, -0.764], [0.0, 2.162, -0.764], [0.0, 6.486, -0.764], [0.0, 10.809, -0.764], [-4.324, 6.486, -0.764], [-2.162, 6.486, 0.764], [-2.162, 10.809, 0.764], [-6.486, 6.486, 0.764], [2.162, 6.486, 0.764], [-2.162, 2.162, 0.764], [-2.162, 8.647, 2.293], [-6.486, 4.324, 2.293], [-6.486, 8.647, 2.293], [2.162, 8.647, 2.293], [-2.162, 4.324, 2.293], [0.0, 4.324, 3.822], [0.0, 8.647, 3.822], [-4.324, 4.324, 3.822], [-4.324, 8.647, 3.822], [-8.647, 4.324, 3.822], [0.0, 6.486, 5.35], [0.0, 10.809, 5.35], [-4.324, 6.486, 5.35], [-4.324, 10.809, 5.35], [0.0, 2.162, 5.35], [-6.498, 6.521, 6.919], [2.178, 6.451, 6.968], [-2.15, 2.117, 6.913], [-2.157, 6.389, 6.829], [-2.175, 10.943, 6.826], [-2.284, 8.675, 8.315], [1.989, 4.284, 8.524], [-1.858, 4.329, 8.456], [-6.738, 4.328, 8.487], [2.339, 8.638, 8.512], [-4.297, 4.364, 8.627], [0.007, 8.448, 9.409], [-4.446, 8.536, 9.809], [-3.921, 6.844, 12.004], [-0.362, 7.953, 12.011], [-5.012, 10.342, 11.968], [-2.792, 3.32, 12.156], [-7.4, 5.683, 12.104], [-1.69, 5.729, 13.588], [-5.046, 4.61, 13.604], [-6.121, 7.94, 13.614], [-2.797, 9.026, 13.621], [-0.687, 2.449, 13.848], [1.561, 6.817, 13.821], [0.433, 9.987, 13.867], [-3.922, 12.231, 13.828], [0.4, 4.656, 15.203], [-1.743, 11.135, 15.2], [2.59, 8.959, 15.359], [-3.92, 6.789, 15.442], [-0.664, 7.854, 15.529], [-7.138, 5.741, 15.504], [-2.855, 3.593, 15.46], [-4.962, 10.04, 15.524], [-5.011, 4.605, 16.947], [-1.745, 5.684, 16.941], [-2.8, 8.982, 16.937], [-6.097, 7.911, 16.93], [-0.676, 2.502, 17.003], [1.502, 6.79, 17.007], [0.42, 10.073, 17.018], [-3.882, 12.209, 17.004], [-0.682, 7.866, 18.492], [0.402, 4.652, 18.599], [-4.957, 10.037, 18.562], [-3.921, 6.79, 18.468], [-2.842, 3.581, 18.644], [2.588, 8.965, 18.596], [-7.137, 5.747, 18.554], [-1.753, 11.099, 18.649], [-1.747, 5.777, 20.204], [-0.662, 2.509, 20.21], [-6.074, 7.889, 20.183], [-4.994, 4.66, 20.2], [0.393, 9.981, 20.21], [1.499, 6.796, 20.201], [-3.886, 12.231, 20.201], [-2.833, 8.898, 20.208], [-0.629, 7.859, 21.982], [0.388, 4.709, 21.89], [-4.964, 10.049, 21.758], [-3.951, 6.766, 21.942], [-2.848, 3.565, 21.714], [2.562, 8.97, 21.808], [-7.134, 5.766, 21.821], [-1.734, 11.062, 21.781]]}}, {"contact_face": "(210)", "contact_strains_percent": [6.0, -5.2], "area_angstrom2": 74.8, "formula": "Sc28Te38Zn56", "electron_barrier_eV": 1.01, "hole_barrier_eV": 0.95, "interface_energy_J_per_m2": -0.14, "rough_electron_barriers_at_the_semiconductors_upper_and_lower_faces_from_the_field_in_its_middle_eV": [0.86, 1.16], "k_mesh": [4, 4, 1], "largest_force_eV_per_angstrom": 0.082, "relaxation_settled": true, "thickest_mixed_layer_angstrom": 2.7, "contact_atoms": 52, "contact_atoms_over_3.6_angstrom_from_the_semiconductors": 24, "structure_from_the_learned_potential": {"lattice_angstrom": [[-8.647, 0.0, 0.0], [-4.324, -8.647, 0.0], [-5.896, -3.243, 40.435]], "species": ["Sc", "Sc", "Sc", "Zn", "Zn", "Zn", "Sc", "Sc", "Sc", "Zn", "Zn", "Zn", "Te", "Sc", "Te", "Sc", "Te", "Te", "Sc", "Te", "Te", "Zn", "Zn", "Zn", "Zn", "Te", "Te", "Te", "Te", "Zn", "Zn", "Zn", "Zn", "Te", "Te", "Te", "Te", "Zn", "Zn", "Zn", "Zn", "Te", "Te", "Te", "Te", "Zn", "Zn", "Zn", "Zn", "Te", "Te", "Te", "Te", "Zn", "Zn", "Zn", "Zn", "Te", "Te", "Te", "Te", "Zn", "Zn", "Zn", "Zn", "Te", "Te", "Te", "Te", "Zn", "Zn", "Zn", "Zn", "Te", "Te", "Te", "Te", "Zn", "Zn", "Te", "Te", "Sc", "Sc", "Te", "Te", "Sc", "Sc", "Zn", "Zn", "Zn", "Zn", "Zn", "Sc", "Sc", "Sc", "Zn", "Zn", "Zn", "Sc", "Sc", "Sc", "Zn", "Zn", "Zn", "Sc", "Sc", "Sc", "Zn", "Zn", "Zn", "Sc", "Sc", "Sc", "Zn", "Zn", "Zn", "Sc", "Sc", "Sc", "Zn", "Zn", "Zn"], "cartesian_positions_angstrom": [[-5.585, -4.18, -18.716], [-6.926, -1.253, -18.507], [-4.191, -7.114, -18.376], [-1.282, -0.811, -17.986], [-8.217, -3.597, -17.77], [-7.27, -6.174, -17.573], [-10.028, -5.912, -17.266], [-2.984, -3.061, -17.089], [-4.099, -0.112, -17.044], [-5.89, -2.895, -16.285], [-5.862, -7.616, -16.196], [-4.705, -5.249, -16.23], [-11.136, -8.202, -16.009], [-8.773, -1.671, -15.623], [-10.089, -4.285, -14.931], [-7.3, -5.342, -14.696], [-2.748, -0.936, -14.606], [-6.879, -2.632, -13.662], [-4.098, -3.377, -13.711], [-4.52, -6.172, -13.153], [-8.673, -6.836, -12.792], [-10.888, -6.416, -11.461], [-6.539, -6.407, -11.36], [-5.589, -2.166, -11.306], [-3.15, -2.049, -11.224], [-2.166, -4.255, -9.984], [-10.837, -8.652, -10.012], [-6.446, -8.636, -9.939], [-6.464, -4.258, -9.869], [-8.662, -8.595, -8.438], [-4.292, -4.343, -8.367], [-8.662, -4.296, -8.406], [-8.616, -0.066, -8.397], [-4.311, -6.524, -6.883], [-8.654, -6.462, -6.889], [-8.65, -2.176, -6.853], [-4.324, -2.133, -6.894], [-6.486, -2.162, -5.35], [-2.162, -2.162, -5.35], [-6.486, -6.486, -5.35], [-10.809, -6.486, -5.35], [-6.486, 0.0, -3.822], [-2.162, 0.0, -3.822], [-6.486, -4.324, -3.822], [-10.809, -4.324, -3.822], [-4.324, -4.324, -2.293], [-8.647, -4.324, -2.293], [0.0, 0.0, -2.293], [-4.324, 0.0, -2.293], [-4.324, -2.162, -0.764], [-8.647, -2.162, -0.764], [-4.324, -6.486, -0.764], [-8.647, -6.486, -0.764], [-10.809, -6.486, 0.764], [-6.486, -6.486, 0.764], [-6.486, -2.162, 0.764], [-2.162, -2.162, 0.764], [-10.809, -4.324, 2.293], [-6.486, -4.324, 2.293], [-6.486, 0.0, 2.293], [-2.162, 0.0, 2.293], [-8.647, -8.647, 3.822], [-4.324, -8.647, 3.822], [-4.324, -4.324, 3.822], [-8.647, -4.324, 3.822], [-8.647, -6.486, 5.35], [-4.324, -6.486, 5.35], [-4.324, -2.162, 5.35], [-8.647, -2.162, 5.35], [-2.163, -2.094, 6.864], [-6.487, -2.265, 6.878], [-10.81, -6.446, 6.845], [-6.491, -6.512, 6.869], [-6.177, -8.625, 8.403], [-10.924, -8.664, 8.347], [-10.666, -4.297, 8.428], [-6.716, -4.386, 8.523], [-8.532, -8.384, 9.148], [-4.359, -4.453, 9.436], [-8.726, -1.9, 10.939], [-8.663, -6.602, 11.237], [-6.444, -0.061, 11.27], [-10.59, -4.172, 11.414], [-4.585, -2.498, 11.532], [-3.994, -6.374, 11.565], [-7.032, -4.235, 11.718], [-5.499, -8.507, 12.906], [-8.936, -2.604, 13.472], [-8.565, -8.174, 13.65], [-9.365, -5.102, 13.74], [-2.944, -2.101, 13.78], [-6.938, -6.23, 13.946], [-4.469, -4.63, 14.033], [-5.912, -1.672, 14.199], [-11.209, -7.269, 14.214], [-7.251, -3.986, 14.894], [-8.513, -0.888, 15.27], [-5.138, -7.054, 15.339], [-10.108, -3.443, 15.815], [-2.794, -0.372, 15.863], [-8.676, -6.29, 16.169], [-11.718, -5.703, 16.511], [-4.276, -2.835, 16.352], [-5.802, -0.04, 16.557], [-5.793, -5.128, 17.32], [-7.169, -2.367, 17.358], [-4.169, -8.075, 17.632], [-8.681, -4.488, 18.321], [-1.424, -1.709, 18.111], [-7.098, -7.481, 18.219], [-2.913, -4.011, 18.748], [-4.287, -1.154, 18.768], [-10.1, -6.858, 18.837], [-5.785, -3.418, 19.732], [-6.934, -0.648, 19.647], [-4.426, -6.165, 19.678], [-8.627, -2.687, 20.461], [-1.381, 0.064, 20.408], [-7.204, -5.779, 20.442], [-2.822, -2.262, 20.926], [-8.714, -8.068, 21.02], [-10.03, -5.042, 21.022]]}, "structure_relaxed_in_r2scan": {"lattice_angstrom": [[-8.647, 0.0, 0.0], [-4.324, -8.647, 0.0], [-5.845, -3.228, 40.422]], "species": ["Sc", "Sc", "Sc", "Zn", "Zn", "Zn", "Sc", "Sc", "Sc", "Zn", "Zn", "Zn", "Te", "Sc", "Te", "Sc", "Te", "Te", "Sc", "Te", "Te", "Zn", "Zn", "Zn", "Zn", "Te", "Te", "Te", "Te", "Zn", "Zn", "Zn", "Zn", "Te", "Te", "Te", "Te", "Zn", "Zn", "Zn", "Zn", "Te", "Te", "Te", "Te", "Zn", "Zn", "Zn", "Zn", "Te", "Te", "Te", "Te", "Zn", "Zn", "Zn", "Zn", "Te", "Te", "Te", "Te", "Zn", "Zn", "Zn", "Zn", "Te", "Te", "Te", "Te", "Zn", "Zn", "Zn", "Zn", "Te", "Te", "Te", "Te", "Zn", "Zn", "Te", "Te", "Sc", "Sc", "Te", "Te", "Sc", "Sc", "Zn", "Zn", "Zn", "Zn", "Zn", "Sc", "Sc", "Sc", "Zn", "Zn", "Zn", "Sc", "Sc", "Sc", "Zn", "Zn", "Zn", "Sc", "Sc", "Sc", "Zn", "Zn", "Zn", "Sc", "Sc", "Sc", "Zn", "Zn", "Zn", "Sc", "Sc", "Sc", "Zn", "Zn", "Zn"], "cartesian_positions_angstrom": [[-5.617, -4.171, -18.692], [-6.95, -1.273, -18.51], [-4.224, -7.129, -18.344], [-1.328, -0.803, -17.959], [-8.291, -3.608, -17.752], [-7.346, -6.199, -17.618], [-10.081, -5.936, -17.26], [-2.984, -3.086, -17.11], [-4.132, -0.122, -17.06], [-5.879, -2.869, -16.254], [-5.946, -7.571, -16.175], [-4.694, -5.285, -16.203], [-11.147, -8.245, -16.022], [-8.832, -1.624, -15.577], [-10.125, -4.281, -14.938], [-7.369, -5.237, -14.858], [-2.806, -0.964, -14.617], [-6.885, -2.63, -13.637], [-4.118, -3.418, -13.728], [-4.439, -6.206, -13.093], [-8.611, -6.812, -12.83], [-10.825, -6.397, -11.508], [-6.51, -6.399, -11.38], [-5.6, -2.161, -11.299], [-3.153, -2.061, -11.22], [-2.137, -4.253, -9.966], [-10.812, -8.64, -10.006], [-6.436, -8.642, -9.936], [-6.448, -4.266, -9.852], [-8.647, -8.588, -8.444], [-4.272, -4.345, -8.374], [-8.645, -4.29, -8.407], [-8.605, -0.064, -8.412], [-4.308, -6.52, -6.88], [-8.65, -6.462, -6.877], [-8.646, -2.169, -6.845], [-4.319, -2.132, -6.886], [-6.486, -2.162, -5.35], [-2.162, -2.162, -5.35], [-6.486, -6.486, -5.35], [-10.809, -6.486, -5.35], [-6.486, 0.0, -3.822], [-2.162, 0.0, -3.822], [-6.486, -4.324, -3.822], [-10.809, -4.324, -3.822], [-4.324, -4.324, -2.293], [-8.647, -4.324, -2.293], [0.0, 0.0, -2.293], [-4.324, 0.0, -2.293], [-4.324, -2.162, -0.764], [-8.647, -2.162, -0.764], [-4.324, -6.486, -0.764], [-8.647, -6.486, -0.764], [-10.809, -6.486, 0.764], [-6.486, -6.486, 0.764], [-6.486, -2.162, 0.764], [-2.162, -2.162, 0.764], [-10.809, -4.324, 2.293], [-6.486, -4.324, 2.293], [-6.486, 0.0, 2.293], [-2.162, 0.0, 2.293], [-8.647, -8.647, 3.822], [-4.324, -8.647, 3.822], [-4.324, -4.324, 3.822], [-8.647, -4.324, 3.822], [-8.647, -6.486, 5.35], [-4.324, -6.486, 5.35], [-4.324, -2.162, 5.35], [-8.647, -2.162, 5.35], [-2.171, -2.086, 6.878], [-6.482, -2.258, 6.894], [-10.81, -6.449, 6.858], [-6.496, -6.511, 6.879], [-6.244, -8.616, 8.406], [-10.976, -8.657, 8.34], [-10.647, -4.297, 8.402], [-6.693, -4.385, 8.506], [-8.589, -8.496, 9.269], [-4.337, -4.433, 9.449], [-8.79, -1.918, 10.921], [-8.737, -6.595, 11.3], [-6.497, -0.117, 11.304], [-10.593, -4.187, 11.453], [-4.637, -2.471, 11.532], [-3.996, -6.35, 11.552], [-7.09, -4.188, 11.762], [-5.41, -8.477, 12.923], [-8.893, -2.551, 13.485], [-8.515, -8.22, 13.622], [-9.276, -5.071, 13.735], [-2.944, -2.088, 13.758], [-6.913, -6.269, 13.984], [-4.49, -4.651, 14.024], [-5.902, -1.645, 14.272], [-11.117, -7.215, 14.208], [-7.213, -3.991, 14.872], [-8.487, -0.835, 15.289], [-5.069, -7.044, 15.331], [-10.129, -3.465, 15.817], [-2.762, -0.346, 15.846], [-8.646, -6.258, 16.192], [-11.739, -5.733, 16.54], [-4.252, -2.84, 16.36], [-5.845, -0.018, 16.586], [-5.768, -5.132, 17.341], [-7.179, -2.374, 17.363], [-4.194, -8.097, 17.663], [-8.695, -4.481, 18.348], [-1.458, -1.716, 18.132], [-7.137, -7.488, 18.247], [-2.915, -4.028, 18.75], [-4.286, -1.166, 18.746], [-10.116, -6.842, 18.823], [-5.791, -3.41, 19.74], [-6.882, -0.636, 19.636], [-4.405, -6.166, 19.69], [-8.612, -2.655, 20.429], [-1.388, 0.091, 20.401], [-7.193, -5.763, 20.43], [-2.791, -2.25, 20.923], [-8.689, -8.072, 20.956], [-10.006, -5.032, 20.984]]}}, {"contact_face": "(110)", "contact_strains_percent": [2.6, -3.2], "area_angstrom2": 93.5, "formula": "Sc38Te47Zn73", "electron_barrier_eV": 0.85, "hole_barrier_eV": 1.11, "interface_energy_J_per_m2": 0.11, "rough_electron_barriers_at_the_semiconductors_upper_and_lower_faces_from_the_field_in_its_middle_eV": [0.99, 0.71], "k_mesh": [4, 4, 1], "largest_force_eV_per_angstrom": 0.056, "relaxation_settled": true, "thickest_mixed_layer_angstrom": 3.8, "contact_atoms": 71, "contact_atoms_over_3.6_angstrom_from_the_semiconductors": 39, "structure_from_the_learned_potential": {"lattice_angstrom": [[4.324, 8.647, 0.0], [-8.647, 4.324, 0.0], [4.638, 0.638, 41.209]], "species": ["Sc", "Zn", "Sc", "Sc", "Zn", "Zn", "Zn", "Zn", "Sc", "Sc", "Zn", "Sc", "Zn", "Zn", "Zn", "Sc", "Sc", "Zn", "Sc", "Sc", "Sc", "Zn", "Sc", "Te", "Zn", "Zn", "Te", "Sc", "Te", "Te", "Te", "Sc", "Zn", "Zn", "Zn", "Te", "Te", "Te", "Te", "Te", "Zn", "Zn", "Zn", "Zn", "Zn", "Te", "Te", "Te", "Te", "Te", "Zn", "Zn", "Zn", "Zn", "Zn", "Te", "Te", "Te", "Te", "Te", "Zn", "Zn", "Zn", "Zn", "Zn", "Te", "Te", "Te", "Te", "Te", "Zn", "Zn", "Zn", "Zn", "Zn", "Te", "Te", "Te", "Te", "Te", "Zn", "Zn", "Zn", "Zn", "Zn", "Te", "Te", "Te", "Te", "Te", "Zn", "Zn", "Zn", "Zn", "Zn", "Te", "Te", "Te", "Te", "Te", "Zn", "Zn", "Sc", "Zn", "Te", "Te", "Sc", "Te", "Te", "Sc", "Te", "Te", "Zn", "Sc", "Sc", "Te", "Sc", "Zn", "Zn", "Zn", "Zn", "Zn", "Sc", "Sc", "Sc", "Zn", "Zn", "Zn", "Zn", "Zn", "Sc", "Zn", "Sc", "Sc", "Sc", "Zn", "Sc", "Zn", "Sc", "Zn", "Sc", "Zn", "Sc", "Zn", "Sc", "Zn", "Sc", "Zn", "Sc", "Zn", "Sc", "Zn", "Sc", "Zn", "Sc", "Zn", "Sc", "Zn"], "cartesian_positions_angstrom": [[-5.711, 5.171, -17.839], [1.878, 9.356, -17.752], [-3.614, 9.472, -17.738], [-0.664, 7.982, -17.764], [-0.287, 5.184, -17.799], [-6.158, 8.01, -17.733], [-1.076, 10.918, -17.659], [-3.913, 12.402, -17.676], [-0.009, 2.268, -17.69], [-2.829, 3.718, -17.664], [-3.165, 6.591, -17.683], [2.263, 6.552, -17.606], [-2.144, 8.687, -15.583], [-4.535, 4.486, -15.515], [-7.016, 5.687, -15.452], [0.38, 10.053, -15.408], [-4.732, 7.363, -15.358], [0.92, 7.286, -15.367], [-2.553, 11.502, -15.298], [1.007, 4.298, -15.258], [3.386, 8.853, -15.197], [-5.164, 10.106, -15.198], [-1.774, 5.996, -15.208], [-1.564, 3.05, -14.968], [1.433, 8.627, -13.11], [-6.069, 8.148, -13.011], [-4.922, 2.5, -12.961], [-2.758, 8.973, -12.97], [-3.791, 6.151, -12.905], [0.169, 6.058, -12.846], [-4.332, 11.523, -12.783], [-6.497, 5.047, -12.794], [-1.818, 6.198, -11.097], [2.175, 6.497, -10.946], [-2.248, 10.975, -10.862], [-6.399, 8.411, -10.118], [2.068, 8.891, -10.101], [-2.137, 4.007, -9.926], [-2.175, 8.556, -9.896], [-6.475, 4.629, -9.836], [0.013, 4.269, -8.464], [4.205, 8.714, -8.444], [-4.199, 4.355, -8.37], [0.107, 8.657, -8.361], [-4.421, 8.612, -8.371], [-0.017, 10.821, -6.879], [-4.314, 6.491, -6.852], [-4.339, 10.832, -6.953], [0.004, 2.167, -6.864], [0.02, 6.453, -6.933], [2.162, 6.486, -5.35], [-2.162, 2.162, -5.35], [-2.162, 6.486, -5.35], [-2.162, 10.809, -5.35], [-6.486, 6.486, -5.35], [2.162, 8.647, -3.822], [-2.162, 4.324, -3.822], [-2.162, 8.647, -3.822], [-6.486, 4.324, -3.822], [-6.486, 8.647, -3.822], [-4.324, 8.647, -2.293], [0.0, 0.0, -2.293], [0.0, 4.324, -2.293], [0.0, 8.647, -2.293], [-4.324, 4.324, -2.293], [-4.324, 10.809, -0.764], [0.0, 2.162, -0.764], [0.0, 6.486, -0.764], [0.0, 10.809, -0.764], [-4.324, 6.486, -0.764], [-2.162, 6.486, 0.764], [-2.162, 10.809, 0.764], [-6.486, 6.486, 0.764], [2.162, 6.486, 0.764], [-2.162, 2.162, 0.764], [-2.162, 8.647, 2.293], [-6.486, 4.324, 2.293], [-6.486, 8.647, 2.293], [2.162, 8.647, 2.293], [-2.162, 4.324, 2.293], [0.0, 4.324, 3.822], [0.0, 8.647, 3.822], [-4.324, 4.324, 3.822], [-4.324, 8.647, 3.822], [-8.647, 4.324, 3.822], [0.0, 6.486, 5.35], [0.0, 10.809, 5.35], [-4.324, 6.486, 5.35], [-4.324, 10.809, 5.35], [0.0, 2.162, 5.35], [-6.49, 6.51, 6.856], [2.155, 6.483, 6.909], [-2.17, 2.224, 6.878], [-2.152, 6.342, 6.848], [-2.156, 10.814, 6.849], [-1.96, 4.292, 8.449], [-6.731, 4.344, 8.369], [-1.932, 8.603, 8.326], [2.06, 4.306, 8.454], [2.058, 8.684, 8.479], [-4.329, 4.364, 9.345], [-4.198, 8.567, 9.442], [0.042, 8.627, 10.461], [-0.686, 0.489, 10.659], [-4.393, 6.463, 11.141], [-4.232, 10.657, 11.247], [-6.693, 4.554, 11.342], [-0.067, 5.89, 11.396], [-4.501, 2.653, 11.439], [-6.346, 8.688, 11.492], [1.493, 8.8, 12.995], [0.842, 2.463, 13.164], [-2.3, 10.661, 13.179], [-4.58, 12.407, 13.851], [-1.134, 4.981, 13.87], [-2.085, 7.909, 13.869], [-4.799, 6.647, 13.983], [1.461, 6.204, 13.986], [-4.936, 9.478, 14.058], [-3.738, 3.924, 14.307], [-1.935, 2.132, 14.477], [-6.227, 4.017, 14.515], [0.204, 8.213, 15.789], [0.809, 2.368, 16.077], [-2.831, 9.718, 16.069], [0.266, 5.343, 16.282], [-0.307, 10.979, 16.336], [-2.48, 6.596, 16.368], [-5.218, 7.98, 16.411], [2.833, 9.391, 16.52], [2.883, 6.426, 16.429], [-3.354, 12.52, 16.57], [-2.121, 3.702, 16.613], [-4.989, 5.104, 16.668], [-1.079, 5.796, 18.75], [1.316, 7.257, 18.576], [1.056, 10.074, 18.68], [-0.633, 2.757, 18.768], [-3.94, 7.242, 18.752], [-1.416, 8.624, 18.41], [-1.806, 11.511, 18.762], [-3.598, 4.29, 18.903], [1.767, 4.323, 18.702], [-4.271, 10.034, 18.673], [3.952, 8.594, 18.907], [-6.654, 5.807, 18.752], [-2.127, 3.607, 21.126], [0.398, 5.053, 21.11], [-0.018, 7.972, 21.058], [2.477, 9.413, 21.135], [-5.071, 5.079, 21.1], [-2.572, 6.51, 21.129], [-2.841, 9.385, 21.068], [-0.342, 10.869, 21.118], [0.736, 2.2, 21.22], [-5.4, 7.98, 21.132], [2.846, 6.489, 21.039], [-3.18, 12.223, 21.209]]}, "structure_relaxed_in_r2scan": {"lattice_angstrom": [[4.324, 8.647, 0.0], [-8.647, 4.324, 0.0], [4.647, 0.631, 41.189]], "species": ["Sc", "Zn", "Sc", "Sc", "Zn", "Zn", "Zn", "Zn", "Sc", "Sc", "Zn", "Sc", "Zn", "Zn", "Zn", "Sc", "Sc", "Zn", "Sc", "Sc", "Sc", "Zn", "Sc", "Te", "Zn", "Zn", "Te", "Sc", "Te", "Te", "Te", "Sc", "Zn", "Zn", "Zn", "Te", "Te", "Te", "Te", "Te", "Zn", "Zn", "Zn", "Zn", "Zn", "Te", "Te", "Te", "Te", "Te", "Zn", "Zn", "Zn", "Zn", "Zn", "Te", "Te", "Te", "Te", "Te", "Zn", "Zn", "Zn", "Zn", "Zn", "Te", "Te", "Te", "Te", "Te", "Zn", "Zn", "Zn", "Zn", "Zn", "Te", "Te", "Te", "Te", "Te", "Zn", "Zn", "Zn", "Zn", "Zn", "Te", "Te", "Te", "Te", "Te", "Zn", "Zn", "Zn", "Zn", "Zn", "Te", "Te", "Te", "Te", "Te", "Zn", "Zn", "Sc", "Zn", "Te", "Te", "Sc", "Te", "Te", "Sc", "Te", "Te", "Zn", "Sc", "Sc", "Te", "Sc", "Zn", "Zn", "Zn", "Zn", "Zn", "Sc", "Sc", "Sc", "Zn", "Zn", "Zn", "Zn", "Zn", "Sc", "Zn", "Sc", "Sc", "Sc", "Zn", "Sc", "Zn", "Sc", "Zn", "Sc", "Zn", "Sc", "Zn", "Sc", "Zn", "Sc", "Zn", "Sc", "Zn", "Sc", "Zn", "Sc", "Zn", "Sc", "Zn", "Sc", "Zn"], "cartesian_positions_angstrom": [[-5.706, 5.165, -17.84], [1.852, 9.343, -17.73], [-3.605, 9.48, -17.738], [-0.678, 7.983, -17.764], [-0.278, 5.194, -17.773], [-6.148, 8.028, -17.688], [-1.082, 10.911, -17.629], [-3.894, 12.421, -17.684], [-0.002, 2.258, -17.701], [-2.838, 3.73, -17.687], [-3.162, 6.606, -17.666], [2.281, 6.56, -17.578], [-2.142, 8.692, -15.576], [-4.538, 4.48, -15.517], [-7.027, 5.689, -15.449], [0.377, 10.026, -15.394], [-4.725, 7.357, -15.357], [0.881, 7.245, -15.39], [-2.574, 11.562, -15.297], [1.011, 4.276, -15.252], [3.377, 8.863, -15.21], [-5.161, 10.112, -15.187], [-1.772, 6.036, -15.189], [-1.579, 3.065, -15.044], [1.399, 8.577, -13.129], [-5.998, 8.186, -13.048], [-4.973, 2.524, -13.002], [-2.935, 9.016, -13.019], [-3.789, 6.14, -12.91], [0.227, 5.973, -12.836], [-4.361, 11.632, -12.78], [-6.514, 5.119, -12.812], [-1.807, 6.227, -11.135], [2.222, 6.496, -11.0], [-2.253, 10.935, -10.889], [-6.407, 8.426, -10.092], [2.083, 8.869, -10.055], [-2.121, 4.019, -9.931], [-2.166, 8.535, -9.858], [-6.482, 4.576, -9.817], [0.009, 4.276, -8.464], [4.214, 8.694, -8.435], [-4.193, 4.351, -8.39], [0.114, 8.652, -8.356], [-4.418, 8.604, -8.38], [-0.01, 10.82, -6.863], [-4.314, 6.481, -6.84], [-4.342, 10.818, -6.926], [0.004, 2.166, -6.851], [0.019, 6.452, -6.909], [2.162, 6.486, -5.35], [-2.162, 2.162, -5.35], [-2.162, 6.486, -5.35], [-2.162, 10.809, -5.35], [-6.486, 6.486, -5.35], [2.162, 8.647, -3.822], [-2.162, 4.324, -3.822], [-2.162, 8.647, -3.822], [-6.486, 4.324, -3.822], [-6.486, 8.647, -3.822], [-4.324, 8.647, -2.293], [0.0, 0.0, -2.293], [0.0, 4.324, -2.293], [0.0, 8.647, -2.293], [-4.324, 4.324, -2.293], [-4.324, 10.809, -0.764], [0.0, 2.162, -0.764], [0.0, 6.486, -0.764], [0.0, 10.809, -0.764], [-4.324, 6.486, -0.764], [-2.162, 6.486, 0.764], [-2.162, 10.809, 0.764], [-6.486, 6.486, 0.764], [2.162, 6.486, 0.764], [-2.162, 2.162, 0.764], [-2.162, 8.647, 2.293], [-6.486, 4.324, 2.293], [-6.486, 8.647, 2.293], [2.162, 8.647, 2.293], [-2.162, 4.324, 2.293], [0.0, 4.324, 3.822], [0.0, 8.647, 3.822], [-4.324, 4.324, 3.822], [-4.324, 8.647, 3.822], [-8.647, 4.324, 3.822], [0.0, 6.486, 5.35], [0.0, 10.809, 5.35], [-4.324, 6.486, 5.35], [-4.324, 10.809, 5.35], [0.0, 2.162, 5.35], [-6.48, 6.512, 6.877], [2.157, 6.475, 6.931], [-2.174, 2.231, 6.891], [-2.156, 6.341, 6.854], [-2.156, 10.838, 6.869], [-1.971, 4.294, 8.441], [-6.718, 4.359, 8.375], [-1.947, 8.608, 8.312], [2.07, 4.309, 8.448], [2.061, 8.689, 8.494], [-4.326, 4.365, 9.365], [-4.195, 8.574, 9.464], [0.018, 8.64, 10.468], [-0.7, 0.392, 10.69], [-4.387, 6.467, 11.135], [-4.243, 10.652, 11.216], [-6.695, 4.602, 11.43], [-0.053, 5.912, 11.402], [-4.508, 2.671, 11.459], [-6.328, 8.683, 11.556], [1.5, 8.806, 12.945], [0.858, 2.455, 13.156], [-2.382, 10.701, 13.196], [-4.625, 12.419, 13.891], [-1.12, 4.975, 13.889], [-2.048, 7.968, 13.887], [-4.756, 6.692, 14.011], [1.453, 6.253, 13.99], [-4.989, 9.466, 14.064], [-3.777, 3.884, 14.267], [-1.951, 2.108, 14.48], [-6.254, 4.081, 14.496], [0.203, 8.213, 15.832], [0.818, 2.392, 16.042], [-2.851, 9.656, 16.116], [0.294, 5.326, 16.258], [-0.306, 10.996, 16.344], [-2.47, 6.609, 16.382], [-5.23, 8.003, 16.415], [2.837, 9.379, 16.521], [2.893, 6.464, 16.423], [-3.334, 12.535, 16.577], [-2.094, 3.713, 16.586], [-5.006, 5.132, 16.646], [-1.076, 5.781, 18.744], [1.304, 7.263, 18.571], [1.058, 10.088, 18.699], [-0.639, 2.736, 18.764], [-3.947, 7.209, 18.764], [-1.416, 8.601, 18.441], [-1.815, 11.52, 18.783], [-3.584, 4.303, 18.881], [1.771, 4.318, 18.696], [-4.271, 10.006, 18.676], [3.965, 8.578, 18.937], [-6.68, 5.785, 18.742], [-2.132, 3.589, 21.13], [0.404, 5.036, 21.083], [-0.013, 7.96, 21.058], [2.469, 9.408, 21.12], [-5.07, 5.064, 21.088], [-2.578, 6.468, 21.112], [-2.846, 9.369, 21.059], [-0.354, 10.86, 21.114], [0.728, 2.175, 21.222], [-5.399, 7.975, 21.124], [2.856, 6.485, 21.037], [-3.157, 12.196, 21.224]]}}], "notes_on_the_results": {"notes": ["in 3 of its 4 cells the two crystals have mixed, so the interface isn't abrupt: the barrier there is that of the mixed layer found, and not of the contact's own crystal and face, and the interface energy includes the heat of that reaction, as far as this thin cell and short search let it go", "the search could add or remove atoms at the chemical potentials given, as if from a reservoir, and the interface energy includes what that gained; had the two crystals been their only source, with pure elements left over, the same cells would give 0.43 J/m², or less if those elements reacted in turn", "the calculated gap is 0.2 to 0.4 eV narrower than the measured one"]}, "run_times": ["structure search with the learned potential PET-MAD, 4 runs (122 to 160 atoms): 622 to 1,145 s each on 16 vCPUs (AMD EPYC).", "r²SCAN relaxation in our DFT code, 4 runs (122 to 160 atoms): 119 to 307 s each on 16 vCPUs (AMD EPYC).", "r²SCAN single point in our DFT code (160 atoms): 1,163 s on 60 vCPUs (Intel Xeon).", "r²SCAN single point in our DFT code, 3 runs (122 to 158 atoms): 124 to 217 s each on 60 vCPUs (AMD EPYC, Intel Xeon)."]}